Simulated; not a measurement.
{"capacitor": "A film of wurtzite ZnO (0001), 8 cation planes thick, at the polar bulk's lattice, between N-ended ZrN(111) electrodes", "model": "It's a periodic stack at 0 K, which starts as one domain with abrupt, coherent interfaces, though the search may move their outermost anions. One slab of the electrode joins the film's top to the next image's bottom, which shorts the capacitor. The cell's area is 9.0 Å², each plane has 1 of the film's cations, and the electrodes are strained onto it. Unless a change is named, the film starts stoichiometric, in whole bilayers. Polarisation is counted from the flat, layered form's, so it points to the metal-polar face.", "method": "Plane-wave PAW DFT in VASP 6.6.1 at 520 eV, with 14 irreducible k-points, Gaussian smearing of 0.15 eV and no spin. For each face the learned potential PET-MAD proposed structures, from a basin-hopping search of the registry and the outermost atoms' places, at one orientation of the electrode. Where it found several low ones, they were ranked by three DFT steps each, in a film of 6 cation planes whose middle was held as in the bulk. The whole stack's atoms and its third cell vector were then relaxed in r²SCAN+rVV10, with PET-MAD proposing the steps. Every other method is a single point on that structure. A barrier is the distance from the Fermi level to the film's band edge, extrapolated to its outermost cations along the straight line of the electrostatic potential at its middle's atoms, whose slope is the field. In a polar (001) fluorite that line is fitted with a tail from each face, which falls to 31% a plane, so its field is the one that the middle would have without the faces' distortions. r²SCAN+rVV10's edges are those of a crystal that repeats the film's middle, on a Γ-centred mesh and without spin–orbit coupling. Each other method's edges are those, moved by its difference from r²SCAN+rVV10 in the bulk. r²SCAN+rVV10, PBEsol, LDA and RPBE, whose gaps are too small, are each self-consistent in the whole stack. The values with HSE06's edges keep r²SCAN+rVV10's potential and Fermi level in the stack. The polarisation is the Berry phase of the crystal that repeats the middle, and the displacement field adds the electrons' response to the film's field, by PBEsol's optical permittivity. A layer's offset is null where it lacks a fifth or more of the bulk's anions. A contact is a pair within 1.2 times the sum of its covalent radii, and isn't a bond where anions lie between two metals.", "known_errors": "These ideal interfaces miss our marks against measured ones, which are rough, oxidised and full of defects. Our 52 barriers with HSE06's edges are a mean of 0.6 eV (28%) off, counting three that we couldn't calculate as wholly wrong, and their changes between electrodes 0.47 eV (94%), with 71% of signs right. In GaN the Fermi level always came out too near the valence band, by up to 1.2 eV. In our own tests, HSE06 in the whole stack differed from its edges alone by a mean of 0.15 eV, and by up to 0.7 (25%). An electrode twice as thick moved two stacks' barriers by up to 0.07 eV (3%), and Quantum ESPRESSO matched VASP's PBEsol barriers to a mean of 0.01 eV (under 1%). The barriers' changes on switching also miss our mark. Eight are a mean of 0.7 eV (130%) from measured ones, which is worse than guessing no change. SrRuO₃'s screening length on BaTiO₃ is 2.1 and 3.4 times two measured ones. An electrode twice as thick moved two stacks' changes by 0.05 eV (14 and 10%). Faces of nearly the same energy can have very different barriers, and the search can miss a lower one. Between HfO₂, Hf₀.₅Zr₀.₅O₂ and ZrO₂ on one electrode, beyond the usual shift between those films, 30% of the barriers differed by over 0.25 eV (14% of their mean), and the worst by 2.5 eV, which can reverse the change on switching. So such a difference may come from the face that was found, and not from the film or electrode.", "numerical_checks": "The relaxation took 7 DFT points, and left a largest force of 0.029 eV/Å. A single point with spin ended with no moment over 0.05 µB. A finer k-mesh moves PBEsol's barriers by up to 0.034 eV (4.7% of its gap), and the voltage across the film from -1.171 to -1.128 V (by 4%).", "doubts": ["Some of these results are doubtful; see the notes after them."], "the_film's_bulk": {"lattice": "stress-free", "atoms_in_its_cell": 4, "that_cell's_r²SCAN+rVV10_edges_A": [3.227, 3.227, 5.199], "angles_deg": [90.0, 90.0, 120.0], "gaps_eV": {"r²SCAN+rVV10": 1.19, "PBEsol": 0.71, "LDA": 0.76, "RPBE": 0.91, "HSE06": 2.55}, "the_polar_phase's_r²SCAN+rVV10_polarisation_across_the_film_uC_per_cm2": 85.2, "its_PBEsol_optical_permittivity": 4.97}, "the_electrodes": {"crystal": "rock-salt ZrN", "face": "N-ended ZrN(111)", "r²SCAN+rVV10_bulk_a_b_c_A": [4.577, 4.577, 4.577], "principal_strains_to_fit_the_film_percent": [-0.3, -0.3], "atomic_planes": 11, "atoms_in_its_first_plane": {"N": 1}}, "on_switching": {"about": "The downward state is the upward one inverted. Each polarity has its own lowest interfaces, so these include any change in their bonding or registry, which a real electrode may not follow. The effective screening length is ε₀ times the barrier's change over the displacement field's, and is negative where that bonding outweighs the imperfect screening.", "either_electrode": {"electron_barrier_with_the_polarisation_pointing_away_less_towards_it_eV": {"r²SCAN+rVV10": 1.45, "PBEsol": 1.17, "LDA": 1.2, "RPBE": 1.23, "the_methods_agree_in_sign": "yes", "PBEsol_on_a_finer_k-mesh": 1.13}, "r²SCAN+rVV10_effective_screening_length_A": 0.083}}, "polarised_upwards": {"outcome": "It stays polar, with 95% of the bulk's polarisation across its middle.", "between_the_outermost_cation_planes_A": 18.14, "barriers_at_the_bottom_and_top_eV": {"HSE06's edges on r²SCAN+rVV10's line-up": {"for_electrons": [1.85, 0.41], "for_holes": [0.71, 2.15]}, "r²SCAN+rVV10": {"for_electrons": [1.41, -0.04], "for_holes": [-0.21, 1.23]}, "PBEsol": {"for_electrons": [0.89, -0.28], "for_holes": [-0.18, 0.99]}, "LDA": {"for_electrons": [0.95, -0.25], "for_holes": [-0.18, 1.02]}, "RPBE": {"for_electrons": [1.1, -0.13], "for_holes": [-0.18, 1.05]}, "PBEsol_on_a_finer_k-mesh": {"for_electrons": [0.89, -0.24], "for_holes": [-0.17, 0.96]}}, "upward_field_in_the_film_MV_per_cm": {"r²SCAN+rVV10": -8.0, "PBEsol": -6.5, "LDA": -6.6, "RPBE": -6.8}, "r²SCAN+rVV10_in_the_middle": {"upward_polarisation_of_its_structure_at_no_field_uC_per_cm2": 80.9, "upward_displacement_field_uC_per_cm2": 77.3, "strain_across_the_film_percent": -0.5}, "r²SCAN+rVV10_cation_planes_from_the_bottom": {"height_A": [0.0, 2.59, 5.18, 7.77, 10.36, 12.94, 15.53, 18.14], "cations'_offset_above_their_layer's_anions_A": [0.55, 0.58, 0.59, 0.59, 0.59, 0.59, 0.59, 0.62], "that_offset_in_the_bulk_A": [0.63, 0.63, 0.63, 0.63, 0.63, 0.63, 0.63, 0.63], "states_at_the_Fermi_level_per_eV_and_cation": [0.29, 0.066, 0.0082, 0.00078, 0.00011, 0.00012, 0.0011, 0.011], "cations'_mean_Bader_charge_e": [1.3, 1.27, 1.27, 1.27, 1.27, 1.27, 1.27, 1.25]}, "r²SCAN+rVV10_interfaces": {"bottom": {"outermost_cations_to_the_electrode's_first_plane_A": 2.43, "that_plane's_buckling_A": 0.0, "outermost_non-metals'_heights_beyond_those_cations_A": {"O": [0.55]}, "contacts_from_the_film_to_the_electrode": [{"pair": "O–Zr", "per_nm2": 11.1, "shortest_and_mean_A": [2.41, 2.41]}, {"pair": "Zn–Zr", "per_nm2": 33.3, "shortest_and_mean_A": [3.49, 3.5]}], "Bader_charge_of_the_electrode's_nearer_half_e_per_nm2": 2.2, "outermost_non-metals'_mean_Bader_charges_e": {"O": -1.22}, "search": "PET-MAD relaxed 192 structures, and DFT tried 3. In J/m² over the chosen one they had 0.01, 0.00, 0.04 in r²SCAN+rVV10, roughly, and -0.06, 0.00, 0.25 on PET-MAD."}, "top": {"outermost_cations_to_the_electrode's_first_plane_A": 2.03, "that_plane's_buckling_A": 0.0, "outermost_non-metals'_heights_beyond_those_cations_A": {"O": [-0.62]}, "contacts_from_the_film_to_the_electrode": [{"pair": "Zn–N", "per_nm2": 11.1, "shortest_and_mean_A": [2.03, 2.03]}, {"pair": "Zn–Zr", "per_nm2": 33.3, "shortest_and_mean_A": [3.48, 3.5]}], "Bader_charge_of_the_electrode's_nearer_half_e_per_nm2": -3.03, "outermost_non-metals'_mean_Bader_charges_e": {"O": -1.26}, "search": "Of 192 structures relaxed on PET-MAD, no other was distinct and low enough to try in DFT."}}, "r²SCAN+rVV10_structure": {"formula": "Zn8O8N6Zr5", "cell_A": [[3.227, 0.0, 0.0], [-1.614, 2.795, 0.0], [-0.056, 1.85, 35.12]], "atoms_x_y_z_A": "N 0.01 1.84 -7.24; Zr -1.58 2.78 -5.86; N 1.62 0.91 -4.80; Zr 0.01 1.85 -2.96; N 1.62 2.78 -2.43; O 0.01 1.85 -0.55; Zn -1.60 2.79 0.00; O 0.02 0.03 2.01; Zn 1.63 0.96 2.59; O 1.63 0.98 4.59; Zn 0.02 0.05 5.18; O 0.01 0.06 7.18; Zn 1.62 0.99 7.77; O 1.62 0.99 9.77; Zn 0.01 0.06 10.36; O 0.00 0.05 12.35; Zn 1.61 0.99 12.94; O 1.60 0.96 14.94; Zn -0.01 0.03 15.53; O 1.59 2.79 17.52; Zn 1.59 0.92 18.14; N 1.57 0.89 20.17; Zr -0.06 1.82 21.11; N 1.58 2.75 22.58; Zr 1.56 0.89 23.93; N -0.05 1.82 25.20; Zr 1.57 2.75 26.50"}}, "notes_on_the_results": {"doubts": ["In this stack, in r²SCAN+rVV10 a band edge at a face is past the Fermi level, so carriers have spilled into the film. "]}, "run_times": ["r²SCAN+rVV10 relaxation of the film's bulk crystal in VASP (4 atoms): 208 s on 32 vCPUs (AMD EPYC).", "r²SCAN+rVV10, PBEsol, LDA, RPBE, TASK band edges of the film's bulk crystal in VASP (4 atoms): 60 s on 32 vCPUs (AMD EPYC).", "HSE06 band edges of the film's bulk crystal in VASP (4 atoms): 144 s on 32 vCPUs (AMD EPYC).", "r²SCAN+rVV10 Berry phases and PBEsol optical permittivity of the film's bulk crystal in VASP (4 atoms): 251 s on 32 vCPUs (AMD EPYC).", "r²SCAN+rVV10 relaxation of an electrode's bulk crystal in VASP (8 atoms): 993 s on 16 vCPUs (AMD EPYC).", "search for an interface's structure with the learned potential PET-MAD, 2 runs (19 atoms): 93 to 112 s each on 32 vCPUs (AMD EPYC, Intel Xeon).", "first relaxation of a capacitor with the learned potential PET-MAD, 4 runs (23 to 27 atoms): 10 to 15 s each on 8 vCPUs (AMD EPYC, Intel Xeon).", "r²SCAN+rVV10 relaxation of a capacitor in VASP, with steps from PET-MAD, 4 runs (23 to 27 atoms): 434 to 1,318 s each on 32 vCPUs (AMD EPYC, Intel Xeon).", "r²SCAN+rVV10 single point of a capacitor in VASP, with Bader charges by critic2 (27 atoms): 277 s on 32 vCPUs (Intel Xeon).", "PBEsol, LDA, RPBE single points of a capacitor in VASP (27 atoms): 208 s on 32 vCPUs (Intel Xeon).", "PBEsol single point of a capacitor in VASP (27 atoms): 174 s on 32 vCPUs (AMD EPYC).", "r²SCAN+rVV10 single point of a capacitor with spin in VASP (27 atoms): 668 s on 32 vCPUs (AMD EPYC).", "r²SCAN+rVV10 band edges and Berry phase of a crystal that repeats the film's middle in VASP (4 atoms): 45 s on 32 vCPUs (Intel Xeon)."]}